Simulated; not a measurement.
{"material": "amorphous SiO₂/largely crystalline HfO₂ with an oxide layer of 50% La and 50% Sm", "family": "dipole layers between amorphous silica and largely crystalline hafnia", "design": {"dopant": "La", "codopant": "Sm", "share": 50}, "added_cations_1e14_per_cm2": {"La": 3.63, "Sm": 3.63}, "method": "Learned potentials made this structure. NEP89 quenched the two films, and PET-MAD relaxed them, and then, with every mass set to 25 u, melted the middle of the stack at 5000 K, held it at 3200 K for 4.5 ps, cooled it to 1400 K in 9 ps and then to 100 K, and relaxed it. r²SCAN in our DFT code at 500 eV (PAW, Γ point, dipole correction) then relaxed it for up to 12 steps, towards 0.12 eV/Å. Atoms tagged 0 stayed where the potentials put them, and those tagged 2 moved as one body. The undoped stacks' and crystalline oxides' values were calculated beforehand in our DFT code, with the same PAW files. A threshold shift is the vacuum step of a blank, which is the same stack with a layer of HfO₂, less this stack's. The learned potential is poor for open 4f shells, so it melted Y in place of Sm, and only the DFT relaxation tells the two apart. There Sm is trivalent, with its 4f electrons held in the core, so their levels are left out of the gap.", "check_against_measurements": "This method missed its check: for six elements, differences between mean shifts were 0.32 V off, where 0.25 was allowed and predicting no change gives 0.44. That supports a large change's direction, and not its size. The other quantities are unchecked. No measured shift was compared for Sm.", "limits": "There is no silicon channel, gate metal or fixed charge, and the layer was put at the interface by hand. The potentials have no explicit long-range electrostatics. PET-MAD's energies favour large dipoles more than r²SCAN's do, so it probably exaggerates differences between layers. The slab's free faces can set its gap. The melt's height is fixed by an assumed volume for each oxide, which the added thickness mostly repeats.", "note": "This is one small glass. Its step scatters from glass to glass by 0.6 to 1.2 V, depending on the layer, so only the mean of many is a prediction. A state's shares are as our DFT code divides it among the atoms, and another division would give other shares.", "caution": "Some of these results are doubtful; see the notes after them.", "zero_of_the_shifts": "The blank only adds HfO₂ to HfO₂, which should shift nothing, yet its vacuum step lies 0.26 ± 0.05 V from that of the stack with no layer, for an unknown cause. So the zero of these shifts is unsure by about that much, and those from the blank were mostly more negative than the measured ones.", "threshold_shift_of_all_cells_V": {"mean": -0.546, "standard_error": 0.072, "cells": 128, "mean_from_the_stack_with_no_layer": -0.282}, "r2SCAN": {"vacuum_step_hafnia_less_silica_eV": -1.33, "slab_gap_eV": 3.468, "highest_filled_state_shares": {"O": 0.93, "Si": 0.01, "Hf": 0.01, "Sm": 0.02, "La": 0.03}, "lowest_empty_state_shares": {"O": 0.39, "Si": 0.0, "Hf": 0.61, "Sm": 0.0, "La": 0.0}, "threshold_shift_V": 0.324, "largest_force_left_eV_per_angstrom": 0.566, "dopants": {"La": {"effective_coordination_number": 4.66, "oxygen_bond_angstrom": 2.366, "share_of_its_oxygens_on_Si": 0.5, "share_of_its_oxygens_on_Hf": 0.31}, "Sm": {"effective_coordination_number": 5.58, "oxygen_bond_angstrom": 2.339, "share_of_its_oxygens_on_Si": 0.35, "share_of_its_oxygens_on_Hf": 0.65}}, "Si_O_Si_bridges": 42, "oxygens_on_one_Si": 12, "O_O_bonds": 0}, "structure_from_the_learned_potentials": {"cell_angstrom": [10.5, 10.5, 30.0], "elements": "O Si O Si O O O O O O Si O Si O O O O Si O Si O O O Si O O Si O O O O Si Si Si O O Si O Si O O O O O O O Si Si Si O Si O Si Si O Si O O O O Si O Si Si O O O O O O Si O O Hf O O Hf Hf Hf Hf O Hf O O Hf O Hf Hf Hf Hf O Hf O O O Hf O O Hf Hf O O O O O O O O O O O Hf Hf O O O O O Hf O Hf Hf O Hf Hf O O O Hf O O O O O O O Hf O O O O O O O O O O O O O Sm O O Sm La O La Sm La O O O Sm La", "tags": "01110011101001001010010001100110000011100011000111010000011110111111101121121222211212222111122112211222212212121121222121121112222112111112121111111111111111111111", "positions_angstrom": [[3.092, 1.121, 7.818], [1.209, 9.29, 10.818], [5.114, 6.137, 10.2], [4.149, 9.268, 12.088], [2.183, 6.984, 6.027], [3.866, 6.94, 8.068], [1.766, 2.376, 9.686], [0.166, 8.075, 10.403], [3.85, 9.864, 13.56], [9.058, 6.115, 8.736], [2.375, 3.599, 10.674], [5.565, 9.463, 7.66], [1.804, 0.98, 8.784], [10.453, 5.59, 10.676], [3.583, 2.873, 6.004], [0.832, 9.074, 6.666], [9.282, 1.725, 10.485], [8.568, 6.41, 7.226], [1.828, 10.104, 9.59], [7.041, 9.083, 8.222], [3.903, 4.361, 8.301], [0.374, 1.934, 17.207], [1.005, 6.893, 8.339], [4.42, 4.039, 6.787], [9.868, 6.897, 6.337], [5.115, 7.976, 12.113], [6.654, 10.434, 10.742], [9.535, 0.22, 5.658], [8.294, 2.97, 8.287], [3.48, 0.216, 15.94], [5.121, 10.331, 11.283], [8.001, 0.454, 6.19], [0.483, 0.132, 6.392], [3.167, 1.306, 6.213], [6.786, 10.088, 5.452], [8.024, 4.979, 6.603], [0.184, 5.055, 12.193], [6.949, 6.012, 12.041], [7.587, 4.471, 12.193], [7.524, 7.674, 7.468], [7.779, 2.079, 6.012], [0.487, 0.898, 7.839], [6.983, 9.106, 9.82], [9.157, 4.639, 12.669], [7.997, 10.326, 7.719], [5.934, 3.531, 6.994], [3.774, 6.914, 6.423], [7.987, 2.482, 9.823], [3.724, 0.776, 14.432], [2.604, 8.868, 11.583], [7.532, 3.424, 6.936], [4.34, 5.622, 12.778], [3.947, 5.738, 9.174], [5.308, 9.598, 6.063], [4.627, 8.132, 5.712], [0.841, 7.464, 6.815], [4.285, 0.281, 5.646], [6.802, 1.34, 9.934], [3.703, 3.055, 11.341], [0.154, 10.22, 11.666], [9.347, 0.749, 11.784], [4.343, 5.45, 5.959], [10.421, 6.663, 9.521], [5.335, 6.38, 11.82], [7.598, 3.77, 10.709], [0.616, 6.259, 13.197], [1.26, 3.857, 11.93], [2.64, 5.174, 10.093], [9.46, 1.429, 13.203], [1.712, 0.873, 5.581], [9.666, 3.039, 17.191], [6.664, 3.65, 13.207], [3.789, 3.071, 22.541], [6.568, 8.241, 19.108], [2.781, 4.824, 20.887], [8.989, 8.317, 24.496], [1.439, 8.07, 18.972], [10.286, 3.066, 24.124], [2.375, 8.318, 23.023], [5.038, 3.066, 24.125], [6.51, 10.066, 22.733], [5.025, 9.61, 16.694], [7.826, 1.383, 20.812], [9.038, 6.565, 22.538], [9.02, 10.099, 20.473], [8.989, 1.319, 24.495], [10.286, 6.566, 24.123], [10.287, 10.065, 24.124], [7.623, 1.316, 23.02], [1.66, 4.88, 18.419], [5.359, 4.783, 20.707], [4.148, 3.134, 20.407], [8.654, 7.076, 14.909], [9.038, 10.065, 22.538], [3.74, 8.319, 24.499], [6.825, 4.828, 19.1], [2.378, 9.903, 18.892], [3.74, 4.823, 24.5], [2.374, 4.819, 23.024], [4.076, 6.457, 20.481], [2.586, 8.245, 20.904], [0.93, 4.816, 24.546], [3.74, 1.32, 24.498], [8.99, 4.818, 24.496], [1.261, 6.568, 22.735], [2.391, 5.441, 16.618], [9.04, 3.067, 22.537], [6.183, 8.316, 24.544], [10.307, 8.585, 20.099], [6.511, 3.066, 22.735], [3.907, 7.97, 16.087], [5.037, 10.066, 24.125], [6.485, 1.164, 18.896], [7.879, 8.288, 20.93], [6.182, 1.316, 24.546], [0.358, 9.152, 14.438], [1.261, 3.067, 22.736], [1.261, 10.068, 22.736], [7.624, 4.816, 23.02], [10.334, 1.043, 20.2], [2.373, 1.318, 23.024], [9.335, 6.739, 20.482], [8.113, 6.758, 18.91], [7.623, 8.317, 23.02], [3.814, 9.977, 20.404], [0.524, 3.481, 19.616], [5.13, 8.295, 20.588], [3.789, 10.068, 22.54], [5.037, 6.566, 24.124], [6.51, 6.566, 22.733], [3.79, 6.569, 22.54], [8.3, 4.771, 20.656], [5.08, 1.192, 20.349], [0.932, 8.317, 24.548], [6.19, 0.877, 16.926], [2.685, 1.332, 20.901], [9.377, 2.872, 20.406], [5.826, 3.104, 18.864], [7.759, 9.996, 18.937], [0.932, 1.316, 24.548], [5.093, 9.846, 18.67], [6.182, 4.815, 24.546], [6.453, 8.217, 17.083], [8.548, 2.797, 18.481], [4.86, 4.337, 15.422], [5.51, 6.391, 18.859], [2.905, 6.609, 18.815], [0.474, 6.192, 19.569], [3.006, 3.296, 18.732], [0.535, 7.707, 17.232], [4.611, 5.981, 16.717], [7.122, 5.007, 17.13], [10.255, 4.581, 17.313], [8.913, 6.401, 16.827], [0.413, 0.985, 14.821], [5.084, 1.61, 14.253], [6.648, 2.943, 15.553], [4.235, 3.555, 13.346], [1.772, 7.426, 15.202], [8.983, 2.766, 15.774], [7.929, 10.337, 11.805], [2.486, 1.726, 14.005], [1.593, 1.533, 18.968], [9.304, 7.939, 13.162]]}, "structure_after_r2SCAN": {"cell_angstrom": [10.5, 10.5, 30.0], "elements": "O Si O Si O O O O O O Si O Si O O O O Si O Si O O O Si O O Si O O O O Si Si Si O O Si O Si O O O O O O O Si Si Si O Si O Si Si O Si O O O O Si O Si Si O O O O O O Si O O Hf O O Hf Hf Hf Hf O Hf O O Hf O Hf Hf Hf Hf O Hf O O O Hf O O Hf Hf O O O O O O O O O O O Hf Hf O O O O O Hf O Hf Hf O Hf Hf O O O Hf O O O O O O O Hf O O O O O O O O O O O O O Sm O O Sm La O La Sm La O O O Sm La", "tags": "01110011101001001010010001100110000011100011000111010000011110111111101121121222211212222111122112211222212212121121222121121112222112111112121111111111111111111111", "positions_angstrom": [[3.092, 1.121, 7.818], [1.204, 9.278, 10.781], [5.08, 6.062, 10.268], [4.153, 9.217, 12.048], [2.183, 6.984, 6.027], [3.866, 6.94, 8.068], [1.87, 2.334, 9.709], [0.144, 8.09, 10.374], [3.839, 9.685, 13.573], [9.058, 6.115, 8.736], [2.47, 3.564, 10.695], [5.565, 9.463, 7.66], [1.804, 0.98, 8.784], [10.5, 5.646, 10.74], [3.583, 2.873, 6.004], [0.832, 9.074, 6.666], [9.248, 1.734, 10.514], [8.568, 6.41, 7.226], [1.827, 10.083, 9.557], [7.041, 9.083, 8.222], [3.903, 4.361, 8.301], [1.253, 1.018, 16.775], [1.005, 6.893, 8.339], [4.42, 4.039, 6.787], [9.868, 6.897, 6.337], [5.09, 7.91, 12.076], [6.619, 10.433, 10.717], [9.535, 0.22, 5.658], [8.294, 2.97, 8.287], [4.129, -0.012, 16.039], [5.086, 10.308, 11.266], [8.001, 0.454, 6.19], [0.483, 0.132, 6.392], [3.167, 1.306, 6.213], [6.786, 10.088, 5.452], [8.024, 4.979, 6.603], [0.232, 4.887, 12.17], [6.936, 5.912, 12.086], [7.619, 4.392, 12.065], [7.524, 7.674, 7.468], [7.779, 2.079, 6.012], [0.487, 0.898, 7.839], [6.933, 9.096, 9.808], [9.183, 4.515, 12.587], [7.997, 10.326, 7.719], [5.934, 3.531, 6.994], [3.774, 6.914, 6.423], [7.967, 2.48, 9.802], [4.176, 0.524, 14.507], [2.607, 8.836, 11.536], [7.532, 3.424, 6.936], [4.427, 5.642, 13.034], [3.947, 5.738, 9.174], [5.308, 9.598, 6.063], [4.627, 8.132, 5.712], [0.841, 7.464, 6.815], [4.285, 0.281, 5.646], [6.772, 1.348, 9.923], [3.805, 3.145, 11.429], [0.186, 10.246, 11.647], [9.29, 0.693, 11.764], [4.343, 5.45, 5.959], [10.42, 6.652, 9.522], [5.338, 6.306, 11.878], [7.627, 3.872, 10.528], [0.774, 5.89, 13.32], [1.23, 3.673, 11.824], [2.643, 5.161, 10.104], [9.398, 1.253, 13.229], [1.712, 0.873, 5.581], [10.696, 2.255, 16.886], [6.824, 3.361, 12.95], [5.092, 2.298, 22.088], [7.755, 7.541, 18.633], [4.017, 4.077, 20.456], [10.293, 7.544, 24.043], [2.691, 7.308, 18.488], [11.589, 2.293, 23.671], [3.678, 7.545, 22.57], [6.341, 2.293, 23.673], [7.813, 9.293, 22.281], [5.693, 9.188, 16.605], [9.129, 0.586, 20.404], [10.342, 5.792, 22.085], [10.286, 9.325, 19.988], [10.292, 0.546, 24.043], [11.589, 5.792, 23.671], [11.591, 9.292, 23.672], [8.926, 0.543, 22.567], [2.846, 4.124, 17.843], [6.593, 4.033, 20.28], [5.376, 2.413, 19.934], [8.892, 6.699, 14.878], [10.341, 9.292, 22.086], [5.044, 7.546, 24.046], [8.073, 4.047, 18.636], [3.897, 9.023, 18.279], [5.043, 4.05, 24.047], [3.677, 4.046, 22.571], [5.337, 5.686, 20.025], [3.852, 7.504, 20.443], [2.234, 4.044, 24.093], [5.043, 0.546, 24.046], [10.293, 4.045, 24.044], [2.564, 5.795, 22.282], [3.337, 4.868, 16.01], [10.343, 2.294, 22.085], [7.486, 7.542, 24.091], [11.607, 7.816, 19.663], [7.815, 2.293, 22.282], [4.651, 7.695, 15.651], [6.341, 9.292, 23.672], [7.732, 0.487, 18.54], [9.151, 7.522, 20.471], [7.485, 0.543, 24.094], [0.809, 8.757, 14.192], [2.564, 2.294, 22.284], [2.564, 9.295, 22.283], [8.928, 4.043, 22.568], [11.614, 0.239, 19.652], [3.676, 0.545, 22.572], [10.556, 5.984, 19.976], [9.366, 6.107, 18.366], [8.926, 7.544, 22.568], [5.087, 9.269, 20.027], [1.756, 2.705, 19.058], [6.396, 7.512, 20.146], [5.092, 9.295, 22.088], [6.34, 5.793, 23.671], [7.813, 5.793, 22.281], [5.093, 5.796, 22.087], [9.576, 4.045, 20.188], [6.396, 0.576, 20.086], [2.235, 7.544, 24.095], [7.11, 0.209, 16.534], [3.919, 0.523, 20.382], [10.716, 2.054, 19.994], [6.99, 2.378, 18.419], [9.018, 9.262, 18.443], [2.235, 0.543, 24.095], [6.436, 9.317, 18.505], [7.485, 4.042, 24.093], [7.046, 7.662, 16.747], [9.669, 2.048, 18.21], [5.893, 3.806, 15.372], [6.78, 5.637, 18.425], [4.153, 5.828, 18.303], [1.682, 5.444, 18.984], [4.231, 2.615, 18.209], [1.675, 7.178, 16.785], [5.636, 5.692, 16.329], [8.496, 4.154, 16.728], [11.466, 3.7, 16.84], [10.173, 5.615, 16.272], [0.852, 0.558, 14.374], [5.552, 1.169, 14.093], [7.525, 2.28, 15.069], [4.508, 3.38, 13.578], [2.688, 7.06, 14.657], [9.852, 2.036, 15.555], [7.9, 10.29, 11.743], [2.985, 1.581, 14.213], [2.932, 0.703, 18.201], [9.554, 7.724, 13.249]]}, "notes_on_the_results": {"known_limit": "Where our DFT code holds a lanthanide's 4f shell in the core, it uses pslibrary's PAW files with an added f projector. That projector was set by agreement with VASP, so a repeat in VASP isn't wholly independent. "}, "run_times": ["melt and quench of 2 cells with the learned potential PET-MAD, 64 runs (164 atoms): 2,513 to 6,662 s each on 4 vCPUs (AMD EPYC, Intel Xeon).", "r²SCAN relaxation in our DFT code, 128 runs (164 atoms): 166 to 1,082 s each on 16 vCPUs (AMD EPYC, Intel Xeon).", "HSE06 single point in our DFT code, 4 runs (164 atoms): 564 to 1,004 s each on 16 vCPUs (AMD EPYC, Intel Xeon)."]}